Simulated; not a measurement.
{"formula": "Eu(BH4)2", "space_group": "Fdd2", "property": "band gap", "method": {"name": "HSE06, without phonons or spin–orbit coupling", "program": "our DFT code", "known_error": "In our tests on three rock-salt chalcogenides of divalent europium, HSE06's gap was 1 to 1.5 eV narrower than the measured one, and we have no test on its other compounds."}, "notes": ["With divalent europium this gap depends on the code: VASP's is usually about 0.3 eV narrower than our DFT code's.", "HSE06 with spin–orbit coupling isn't set up here for magnets.", "The remaining notes are on the crystal's structure and ground state.", "r²SCAN can make the volume of a compound of divalent Eu 5% too small.", "r²SCAN puts europium's filled 4f states too high, so the real gap may be much wider than r²SCAN's.", "r²SCAN can choose the wrong magnetic order, or give one to a crystal that really has none."], "values": {"band_gap_eV": 2.92, "gap_type": "direct", "valence_top_at": "Γ", "conduction_bottom_at": "Γ", "least_direct_gap_eV": 2.92, "band_gap_with_spin_orbit_eV": null}, "structure": {"cell": {"a": 7.744, "b": 13.312, "c": 8.937}, "sites": [["Eu", "8a", 0, 0, 0], ["B", "16b", 0.0084, 0.2273, 0.9924], ["H", "16b", 0.0019, 0.2089, 0.5892], ["H", "16b", 0.0302, 0.267, 0.8711], ["H", "16b", 0.1164, 0.422, 0.2612], ["H", "16b", 0.1244, 0.0726, 0.247]], "relaxed_in": "r²SCAN", "starting_structure": "a guess, made by putting other elements into another crystal's structure, and relaxing or resizing it with learned potentials"}, "ground_state": {"method": "r²SCAN", "program": "our DFT code", "energy_above_hull_meV_per_atom": 0, "band_gap_eV": 0.9, "magnetic_order": "ferromagnetic"}, "notes_on_the_results": {"notes": ["Both edges belong to the majority spin."]}, "run_times": {"this_property": ["Our DFT code, HSE06 single point with band energies (22 atoms, 32 k-points, bands at 1 k-point, spin-polarised): 37 s on 16 vCPUs (Intel Xeon)."]}}